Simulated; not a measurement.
{"material": "A free film of β (C2/m) Ga2O3 with (100) faces, 6 layers of cations thick, in a 2×1 cell, at its crystal's own lattice, with 2 × (NH3 taken up) on each face of the cell", "series": ["A free film of β (C2/m) Ga2O3 with (100) faces, 6 layers of cations thick, in a 2×1 cell, at its crystal's own lattice, with both faces ended alike. What changes is the ending.", "A free film of β (C2/m) Ga2O3 with (100) faces, 6 layers of cations thick, in a 2×1 cell, at its crystal's own lattice, with n × (NH3 taken up) on each face of the cell. What changes is the number n."], "method": "Plane-wave PAW DFT in VASP 6.6.1, with static nuclei and a 600 eV cutoff, on a neutral periodic film of Ga24O36H12N4 with 14 Å of vacuum and a dipole correction. It was cut from the crystal's r²SCAN+rVV10 structure (indexed on a cell of 12.246, 3.042 and 5.813 Å at 90.0°, 103.8° and 90.0°), with a face of 6.084 × 5.813 Å at 90.0°. Energies are on a 3×3 k-mesh. Levels are on a 3×4 one with Γ, which can miss a band's edge, and so are HSE06's energies, as differences from r²SCAN+rVV10's. One-shot HSE06 is HSE06's energy and levels on r²SCAN+rVV10's orbitals, without self-consistency. There is no vibrational energy, substrate or electrode. The learned potential PET-MAD, with an electrostatic term of ours, relaxed 820 arrangements of a face on 2 cuts of the crystal, with the inside held, and then 59 whole films. It also relaxed 3 starts made from the forms that like films take at another thickness or strain, in a smaller cell or in a like compound. With steps from PET-MAD, r²SCAN+rVV10 relaxed 4 structures, and this is the lowest that keeps the phase. The others ended +0.99, +0.99 and +1.09 eV from it. No larger cell was searched, and no other phase unless this film or a like one fell into it. Its cations were cut only as they can be in the face's smallest cell. Every atom was free, with no symmetry. The other functionals' values are single points on that structure and on its crystal's. By our own marks, a film keeps its phase if at most a twentieth of its middle layers' bonds break, as few are new, and as vectors they lie within 0.35 Å of the crystal's on average. A bond that moves by over 1.2 Å counts as broken.", "known_errors": ["r²SCAN+rVV10's adsorption energies of water, with no vibrations, against 10 heats measured on oxides' powders: 39% off on average (our mark is 25%), and 10 are too large in size; the changes between them are 59% off (mark 50%), and 26 of 33 go the right way. This missed our marks.", "r²SCAN+rVV10's adsorption energies of water and ammonia, with no vibrations, against 6 from thermal desorption off single faces of TiO2 and MgO: 24% off on average (our mark is 25%), and 5 are too large in size; the changes between them are 40% off (mark 50%), and 6 of 6 go the right way. This met our marks.", "r²SCAN+rVV10's surface energies with water, against 7 measured on powders: 62% off on average (our mark is 25%), and 0 are too large in size; the changes between them are 92% off (mark 50%), and 13 of 17 go the right way. This missed our marks.", "The crystals' ionisation energies in HSE06, one-shot or self-consistent, against 9 from photoemission on oxides and GaN: 7% off on average (our mark is 10%), and 3 are too large in size; the changes between them are 71% off (mark 50%), and 24 of 27 go the right way. This missed our marks.", "A search with twice the effort, from another seed, found a lower form, by over 0.02 J/m², in 3 of 34 films with an ending or moved ions that keep their phase. The largest gain was 0.09 J/m², or 8% of their mean surface energy.", "The records give the forms so found, but a film with no such start may have missed as much.", "With hydrogen on the faces, the levels depend on which of several nearly tied arrangements is lowest. In 33 of our first 94 watered films with several forms, those within 0.1 eV of each other differed by over 0.5 eV in the vacuum's step, and by up to 1.9 eV, or 30% of an ionisation energy.", "In PBEsol, Quantum ESPRESSO's energies for each area differ from VASP's by 1.1% on average, in 82 of our bare films.", "On average over the 11 of our bare Ga2O3 films that had both, one-shot HSE06 differs from self-consistent HSE06 by 0.3% in the energy for each area, +0.09 eV (+1.2%) in the ionisation energy and +0.02 eV (+0.5%) in the gap."], "thickness_at_the_crystal's_density_nm": 1.78, "r²SCAN+rVV10_phase": "Of the 52 bonds that its middle has as cut, it has broken 0, and it has made 0 new. As vectors they lie 0.00 Å from the crystal's. The coordination there is 4.9. So it keeps its phase.", "energies": {"about": "The film's energy over that of its crystal and the gases, for the area of its two faces, so it's their mean. The cell takes up 4 NH3, as free molecules at 0 K.", "surface_energy_J_per_m2": {"r²SCAN+rVV10": -0.011, "r²SCAN": -0.057, "PBEsol": -0.198, "LDA": -0.392, "one-shot HSE06": -0.036}, "the_compound's_usual_phase": "β (C2/m)", "the_film's_energy_over_that_phase's_crystal_and_the_gases_meV_per_cation": {"r²SCAN+rVV10": -2.1, "r²SCAN": -10.5, "PBEsol": -36.5, "LDA": -72.1, "one-shot HSE06": -6.6}, "coverage": "5.65 × (NH3 taken up) per nm²", "energy_of_the_change_from_the_bare_film_eV": {"for": "each (NH3 taken up)", "r²SCAN+rVV10": -0.993, "r²SCAN": -0.806, "PBEsol": -0.87, "LDA": -1.287, "one-shot HSE06": -0.633, "methods_agree_on_the_sign": "yes"}}, "r²SCAN+rVV10_stress": {"about": "The film's stress beyond its crystal's, as the mean of its two faces. It's positive where a face would shrink, and x is along the cell's first axis.", "surface_stress_N_per_m": {"xx": -0.95, "yy": -0.25, "xy": 0.0}}, "levels_eV": {"the_top's_vacuum_over_the_bottom's": {"r²SCAN+rVV10": 0.0, "r²SCAN": 0.0, "PBEsol": 0.0, "LDA": 0.0}, "about_the_edges": "Against the vacuum beside each face. The film's own edges are its last filled and first empty levels, wherever in the film they lie. The crystal's edges are those of the bulk, placed by the mean potential at the middle layers' cations, so they leave out surface states and confinement.", "the_film's_own_edges": {"r²SCAN+rVV10": {"top": {"ionisation_energy": 5.86, "electron_affinity": 2.63}, "bottom": {"ionisation_energy": 5.86, "electron_affinity": 2.63}, "gap": 3.23}, "one-shot HSE06": {"top": {"ionisation_energy": 6.71, "electron_affinity": 2.31}, "bottom": {"ionisation_energy": 6.71, "electron_affinity": 2.31}, "gap": 4.4}}, "the_crystal's_edges": {"r²SCAN+rVV10": {"top": {"ionisation_energy": 5.82, "electron_affinity": 2.88}, "bottom": {"ionisation_energy": 5.82, "electron_affinity": 2.88}, "gap": 2.94}, "one-shot HSE06": {"top": {"ionisation_energy": 6.67, "electron_affinity": 2.55}, "bottom": {"ionisation_energy": 6.67, "electron_affinity": 2.55}, "gap": 4.12}}, "change_in_the_crystal's_ionisation_energy_from_the_bare_film_as_the_faces'_mean": {"r²SCAN+rVV10": -1.51, "one-shot HSE06": -1.51, "methods_agree_on_the_sign": "yes"}}, "r²SCAN+rVV10_structure": {"about": "Coordinations are Hoppe's effective ones, with their weighted bond lengths. An anion's charge is Bader's, with its hydrogens'. A face's anions are those down to 1.2 Å under its outer layer of cations.", "space_group_within_0.05_A": "P1", "its_cut_leaves_two_like_faces": true, "the_crystal": {"coordination": 4.9, "bond_A": 1.931, "bader_charge_e": 1.95, "anions": ["8 O on 3 cations at 1.89 Å, -1.30 e", "4 O on 4 cations at 2.01 Å, -1.31 e"]}, "layers_of_cations_from_the_top": {"coordination": [4.9, 4.9, 4.9, 4.9, 4.9, 4.9], "bond_A": [1.945, 1.93, 1.93, 1.93, 1.93, 1.944], "bader_charge_e": [1.91, 1.96, 1.96, 1.96, 1.96, 1.91]}, "spacings_between_them_A": [2.97, 2.969, 2.967, 2.969, 2.97], "their_changes_from_the_crystal's_percent": [-0.2, -0.1, -0.3, -0.1, -0.2], "each_face's_anions_and_any_foreign_ones_inside": {"top": ["1 NH2 on 2 cations at 1.93 Å, -0.49 e", "1 NH3 on 1 cation at 2.07 Å, +0.10 e", "1 O on 2 cations at 1.82 Å, -1.30 e", "2 O on 3 cations at 1.91 Å, -1.30 e", "2 O on 4 cations at 2.01 Å, -1.31 e", "1 OH on 1 cation at 1.94 Å, -0.71 e"], "bottom": ["1 NH2 on 2 cations at 1.93 Å, -0.49 e", "1 NH3 on 1 cation at 2.07 Å, +0.10 e", "1 O on 2 cations at 1.82 Å, -1.30 e", "2 O on 3 cations at 1.91 Å, -1.30 e", "2 O on 4 cations at 2.01 Å, -1.31 e", "1 OH on 1 cation at 1.94 Å, -0.71 e"]}, "cell_A": [[6.084, 0.0, 0.0], [0.0, 5.813, 0.0], [0.0, 0.0, 33.2]], "fractional_positions": {"H": "0.0119 0.3776 0.7899; 0.5297 0.1387 0.7854; 0.5290 0.8412 0.7843; 0.0093 0.6665 0.7831; 0.8676 0.0255 0.7805; 0.3022 0.9933 0.7783; 0.5519 0.2492 0.2216; 0.1167 0.2181 0.2194; 0.2585 0.5766 0.2167; 0.7785 0.4017 0.2156; 0.7795 0.1042 0.2144; 0.2610 0.8657 0.2101", "N": "0.4690 0.9917 0.7727; 0.0062 0.5079 0.7696; 0.2554 0.7349 0.2303; 0.7186 0.2509 0.2272", "O": "0.0096 0.9870 0.7699; 0.5052 0.4994 0.7682; 0.7500 0.2162 0.7097; 0.2504 0.2193 0.7078; 0.7491 0.7691 0.7065; 0.2502 0.7684 0.7063; 0.9993 0.9700 0.6513; 0.5005 0.9703 0.6510; 0.4998 0.5216 0.6487; 0.9988 0.5214 0.6486; 0.2492 0.2380 0.5907; 0.7497 0.2380 0.5907; 0.2494 0.7525 0.5880; 0.7495 0.7525 0.5880; 0.4994 0.4689 0.5300; 0.9994 0.4690 0.5299; 0.4992 0.0202 0.5275; 0.9994 0.0201 0.5275; 0.7491 0.2219 0.4724; 0.2494 0.2220 0.4724; 0.2493 0.7731 0.4700; 0.7491 0.7732 0.4699; 0.9992 0.4899 0.4119; 0.4992 0.4900 0.4118; 0.9994 0.0044 0.4092; 0.4990 0.0044 0.4092; 0.2485 0.7211 0.3513; 0.7495 0.7209 0.3512; 0.7501 0.2721 0.3489; 0.2489 0.2725 0.3486; 0.4997 0.4740 0.2936; 0.9986 0.4732 0.2934; 0.5000 0.0230 0.2921; 0.9995 0.0261 0.2903; 0.7547 0.7429 0.2317; 0.2591 0.2553 0.2300", "Ga": "0.7467 0.4945 0.7360; 0.2642 0.4924 0.7357; 0.0008 0.0090 0.7117; 0.4991 0.0089 0.7107; 0.2490 0.7291 0.6462; 0.7498 0.7302 0.6462; 0.9995 0.2445 0.6220; 0.4994 0.2454 0.6218; 0.4994 0.7455 0.5568; 0.9995 0.7454 0.5567; 0.7494 0.2604 0.5325; 0.2493 0.2603 0.5325; 0.4992 0.9818 0.4674; 0.9993 0.9817 0.4674; 0.2492 0.4968 0.4432; 0.7491 0.4966 0.4431; 0.7492 0.9970 0.3781; 0.2492 0.9981 0.3779; 0.9995 0.5123 0.3537; 0.4986 0.5135 0.3537; 0.7488 0.2334 0.2892; 0.2504 0.2332 0.2882; 0.5136 0.7499 0.2642; 0.9960 0.7479 0.2639"}}, "notes_on_the_results": {"doubts": ["The bare film that its change counts from lies on another cut of the crystal, so that change includes rearranging the film from one cut to the other."]}, "run_times": ["a search of the faces with the learned potential PET-MAD, 6 runs (30 to 76 atoms): 122 to 474 s each on 16 vCPUs (AMD EPYC, Intel Xeon).", "relaxations with the learned potential PET-MAD, 3 runs (30 to 76 atoms): 34 to 58 s each on 8 vCPUs (AMD EPYC, Intel Xeon).", "a film's PBEsol single point in Quantum ESPRESSO (30 atoms): 456 s on 16 vCPUs (AMD EPYC).", "a crystal's PBEsol single point in Quantum ESPRESSO (10 atoms): 83 s on 8 vCPUs (AMD EPYC)."]}